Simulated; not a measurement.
{"formula": "C22H40N10O8", "space_group": "P-1", "property": "band gap", "method": {"name": "HSE06, without phonons or spin–orbit coupling, but for the values that name the coupling", "program": "dft", "known_error": "In our tests on crystals of molecules or rare-gas atoms, HSE06's gap was 2 to 4.6 eV narrower than our G₀W₀'s and 3.8 narrower than one measured band gap, though 0.3 above one edge of absorption."}, "notes": ["Coordinates of k are in the reciprocal axes of the conventional cell."], "structure": {"cell": {"a": 6.992, "b": 10.692, "c": 10.909, "alpha": 62.63, "beta": 90.14, "gamma": 71.9}, "sites": [["C", "2i", -0.0074, 0.2427, 0.2956], ["C", "2i", 0.0208, 0.6903, 0.8494], ["C", "2i", 0.0579, 0.4321, 0.6994], ["C", "2i", 0.0556, 0.522, 0.5427], ["C", "2i", 0.1545, 0.2637, 0.7571], ["C", "2i", 0.1474, 0.27, 0.0913], ["C", "2i", 0.1771, 0.1366, 0.3815], ["C", "2i", 0.332, 0.1624, 0.1775], ["C", "2i", 0.3461, 0.0961, 0.3229], ["C", "2i", 0.4207, 0.8035, 0.985], ["C", "2i", 0.4671, 0.5617, 0.1659], ["H", "2i", 0.0178, 0.3584, 0.4903], ["H", "2i", 0.0463, 0.862, 0.2876], ["H", "2i", 0.0821, 0.9784, 0.324], ["H", "2i", 0.0968, 0.5426, 0.2773], ["H", "2i", 0.1389, 0.7278, 0.6577], ["H", "2i", 0.1446, 0.4642, 0.7564], ["H", "2i", 0.1637, 0.6072, 0.9173], ["H", "2i", 0.135, 0.3203, -0.0212], ["H", "2i", 0.212, 0.5065, 0.5219], ["H", "2i", 0.1861, 0.0849, 0.4943], ["H", "2i", 0.1806, 0.823, 0.0895], ["H", "2i", 0.1987, 0.9917, 0.962], ["H", "2i", 0.3462, 0.7631, 0.4534], ["H", "2i", 0.4194, 1.0039, 0.8246], ["H", "2i", 0.4287, 0.2709, 0.5682], ["H", "2i", 0.4581, 0.3529, 0.2877], ["H", "2i", 0.4671, 0.5034, 0.3694], ["H", "2i", 0.463, 0.405, 0.1087], ["H", "2i", 0.4891, 0.0111, 0.3888], ["H", "2i", 0.4981, 0.325, 0.7335], ["O", "2i", 0.0565, 0.1819, 0.8297], ["O", "2i", 0.0959, 0.874, 0.364], ["O", "2i", 0.3288, 0.2106, 0.7318], ["O", "2i", 0.4871, 0.702, 0.5043], ["N", "2i", 0.2665, 0.8778, 0.0255], ["N", "2i", 0.4573, 0.4303, 0.1886], ["N", "2i", 0.4555, 0.5912, 0.2729], ["N", "2i", 0.4958, 0.889, 0.8761], ["N", "2i", 0.4945, 0.6543, 0.0385]], "relaxed_in": "r²SCAN+rVV10", "starting_structure": "a measured one from the Crystallography Open Database"}, "values": {"band_gap_eV": 4.91, "gap_type": "direct", "valence_top_at": "zone-boundary point k = (0, 0, 0.5)", "conduction_bottom_at": "zone-boundary point k = (0, 0, 0.5)", "least_direct_gap_eV": 4.91, "band_gap_with_spin_orbit_eV": 4.91}, "ground_state": {"method": "r²SCAN+rVV10", "program": "dft", "energy_above_hull_meV_per_atom": 104, "band_gap_eV": 4.09, "magnetic_order": "none"}, "notes_on_the_results": {"notes": ["The valence bands are as high at a point near k = (0.07, 0.13, −0.13), to within 0.01 eV.", "Spin–orbit coupling doesn't change the gap in r²SCAN on this structure, and so is taken not to change HSE06's.", "The remaining notes are on the crystal's structure and ground state.", "Its volume ends 5% smaller than in the measured structure from which it began. The calculation leaves out thermal and zero-point expansion."]}, "run_times": {"this_property": ["HSE06 single point with band energies (80 atoms, 12 k-points, bands at 7 k-points): 32 s on 32 vCPUs (AMD EPYC).", "r²SCAN single point, 2 runs (80 atoms): 9 s (24 k-points) and 27 s (72 k-points) on 16 vCPUs.", "r²SCAN single point with band energies, 2 runs (80 atoms, 24 k-points): 25 s (bands at 65 k-points) and 47 s (bands at 30 k-points) on 16 vCPUs (Intel Xeon).", "r²SCAN+SOC single point with band energies (80 atoms, 24 k-points, with a search for the band edges over many further k-points): 59 s on 16 vCPUs (Intel Xeon).", "Together these used 62 vCPU-minutes.", "Of these, the runs added for a study of the band edges with spin–orbit coupling (methods run: r²SCAN, r²SCAN+SOC) used 45 vCPU-minutes.", "A calculation may also rest on runs that weren't added for it."]}}